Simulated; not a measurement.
{"formula": "LaY3S6", "space_group": "P2_1/m", "property": "lattice thermal conductivity", "of": {"temperature_K": 600}, "method": {"name": "the phonons' Boltzmann equation with three-phonon, four-phonon and isotope scattering, and wave-like tunnelling between branches, on forces from r²SCAN", "program": "The DFT code, phono3py 4.13 and FourPhonon 1.3, with our own scripts for the force constants", "known_error": "In our test of r²SCAN near 300 K on 44 crystals that are bonded in three dimensions, it lay typically 13% above single crystals' measured values and 50% above polycrystals', and one in ten was off by a factor of 2."}, "notes": ["The crystal is taken as perfectly ordered, and any mixing of its elements on one kind of site, as in a solid solution, would usually lower the conductivity, and greatly if their masses differ widely.", "The conductivity is a mean over directions, for the perfect lattice as it is at 0 K, whether or not that survives to this temperature.", "The force constants were fitted to the forces in 70 randomly displaced supercells, with Born charges found by perturbation theory with r²SCAN.", "The strongest bonds set the cubic forces' share, which says little of a loosely held atom.", "The carriers' medians are weighted by the heat that each mode carries, and that of the free path needn't be the product of the other two. These medians follow whichever modes still carry the heat, so more scattering can raise them.", "Branches are counted from the lowest at each wavevector.", "The phonons' mesh has 325 wavevectors, and a listed mode's share of the heat is that of all its equivalent wavevectors together. The modes nearest Γ also stand for the longer waves that the mesh misses, so their shares, and those of the lowest frequencies, depend on the mesh.", "Tunnelling between branches is in the conductivity, and is left out of the shares of the heat and of the medians.", "The grains' walls are taken to scatter every phonon. The values by axis within one grain have the bulk crystal's tunnelling.", "An element's sites are numbered in the order in which the structure lists them.", "Wavevectors q are in the reciprocal axes of the conventional cell.", "The remaining notes are on the crystal's structure and ground state.", "The gap in r²SCAN is typically 20 to 30% too narrow, by our tests."], "values": {"conductivity_W_per_m_K": 1.8, "conductivity_by_axis_W_per_m_K": {"a": 1.4, "b": 2.3, "c": 1.7}, "isotopically_pure_conductivity_W_per_m_K": 1.8, "conductivity_in_100_nm_grains_W_per_m_K": 1.5, "conductivity_by_axis_within_one_100_nm_grain_W_per_m_K": {"a": 1.1, "b": 1.9, "c": 1.4}, "frequency_below_which_heat_is_carried_in_100_nm_grains_cm-1": {"50%": 58, "90%": 134}, "percent_of_heat_by_the_lowest_three_branches_in_100_nm_grains": 54, "lattice_thermal_diffusivity_mm2_per_s": 1.1, "isochoric_heat_capacity_MJ_per_m3_K": 1.68, "heat_carriers": {"median_free_path_nm": 17, "median_speed_km_per_s": 2.6, "median_lifetime_ps": 6.2, "percent_of_heat_capacity_that_carries_half_the_heat": 0.82}, "frequency_below_which_heat_is_carried_cm-1": {"50%": 49, "90%": 124}, "percent_of_heat_by_frequency_cm-1": {"0 to 20": 8, "20 to 40": 30, "40 to 60": 22, "60 to 80": 14, "80 to 100": 8, "100 to 120": 7, "120 to 140": 4, "140 to 160": 2, "160 to 180": 1, "over 180": 4}, "percent_of_heat_by_branch": {"1": 18, "2": 23, "3": 22, "4": 4, "5": 3, "6": 4, "7 to 60": 26}, "modes_that_carry_the_most_heat": [{"branch": 3, "at": "q = (0, 1/13, 0)", "equivalent_wavevectors": 2, "frequency_cm-1": 36, "speed_km_per_s": 5.5, "lifetime_ps": 19, "percent_of_heat": 4.0}, {"branch": 3, "at": "q = (0, 0, 1/5)", "equivalent_wavevectors": 2, "frequency_cm-1": 35, "speed_km_per_s": 5.6, "lifetime_ps": 19, "percent_of_heat": 3.7}, {"branch": 3, "at": "q = (0, 1/13, 1/5)", "equivalent_wavevectors": 4, "frequency_cm-1": 49, "speed_km_per_s": 5.2, "lifetime_ps": 8.8, "percent_of_heat": 2.6}, {"branch": 3, "at": "q = (1/5, 0, 0)", "equivalent_wavevectors": 2, "frequency_cm-1": 34, "speed_km_per_s": 5.2, "lifetime_ps": 15, "percent_of_heat": 2.6}, {"branch": 1, "at": "q = (0, 0, 1/5)", "equivalent_wavevectors": 2, "frequency_cm-1": 18, "speed_km_per_s": 2.9, "lifetime_ps": 41, "percent_of_heat": 2.2}, {"branch": 2, "at": "q = (1/5, 1/13, 0)", "equivalent_wavevectors": 4, "frequency_cm-1": 29, "speed_km_per_s": 3.1, "lifetime_ps": 18, "percent_of_heat": 2.0}, {"branch": 2, "at": "q = (0, 1/13, 1/5)", "equivalent_wavevectors": 4, "frequency_cm-1": 27, "speed_km_per_s": 3.0, "lifetime_ps": 19, "percent_of_heat": 2.0}, {"branch": 3, "at": "q = (1/5, 1/13, 0)", "equivalent_wavevectors": 4, "frequency_cm-1": 45, "speed_km_per_s": 4.7, "lifetime_ps": 7.9, "percent_of_heat": 1.9}], "heat_capacity_weighted_anharmonic_linewidth_percent_of_frequency": 3.4, "cubic_forces_at_classical_thermal_displacements_percent_of_harmonic": 24, "four_phonon_percent_of_heat_carrying_phonons_scattering": 8, "tunnelling_percent_of_conductivity": 17}, "structure": {"cell": {"a": 11.122, "b": 4.021, "c": 11.392, "beta": 108.75}, "sites": [["La", "2e", 0.0506, 0.25, 0.1949], ["Y", "2e", 0.1614, 0.25, 0.5876], ["Y", "2e", 0.4439, 0.25, 0.333], ["Y", "2e", 0.6794, 0.25, 0.0016], ["S", "2e", 0.1196, 0.25, 0.9628], ["S", "2e", 0.3938, 0.25, 0.5571], ["S", "2e", 0.4776, 0.25, 0.1109], ["S", "2e", 0.7315, 0.25, 0.7709], ["S", "2e", 0.8031, 0.25, 0.2514], ["S", "2e", 0.9179, 0.25, 0.5925]], "relaxed_in": "r²SCAN", "starting_structure": "a calculated one from the Materials Project"}, "ground_state": {"method": "r²SCAN", "program": "dft", "energy_above_hull_meV_per_atom": 0, "magnetic_order": "none"}, "notes_on_the_results": {"notes": ["The conductivity would be 7% higher without four-phonon scattering, and 1% lower in the relaxation-time approximation.", "Our own correction for the longest sound waves, which phono3py's mesh samples poorly, gives 12% of the conductivity.", "Tunnelling isn't calculated again for the mean values without four-phonon scattering, with one isotope of each element and in grains, but is held at 0.31 W/(m K).", "By the fitted force constants, the lowest optical mode at Γ is 53 cm⁻¹, moving the atoms mostly along b, with 65% of its kinetic energy on Y (31% on Y1 and 21% on Y3) and 30% on S; and the lowest mode of the waves that double the cell, at q = (1/2, 0, 0), is 32 cm⁻¹, moving the atoms mostly along b, with 38% of its kinetic energy on Y (34% on Y1), 33% on La and 29% on S (11% on S5 and 10% on S6). Under 40 cm⁻¹ the fit can be off by tens of cm⁻¹, and can hide a weak instability.", "A separate calculation of its harmonic spectrum, by frozen waves, found no imaginary mode at its own wavevectors."]}, "run_times": {"this_property": ["Drawing of randomly displaced supercells: 2 s on 4 vCPUs (AMD EPYC).", "r²SCAN single point, 74 runs: from 10 s (60 atoms, 4 k-points) to 66 s (100 atoms, 2×2×2 k-mesh) on 16 vCPUs (AMD EPYC), summing to 33 min.", "r²SCAN DFPT permittivity and Born charges with their ground state (20 atoms, 48 k-points, further k-points of its own for the field's response): 6 s on one H100 GPU.", "phono3py and FourPhonon, phonon Boltzmann transport with three-phonon scattering and randomly sampled four-phonon processes, after a fit of force constants to given forces (20 atoms, 325 three-phonon q-points): 5.9 min on 16 vCPUs (AMD EPYC).", "Together these used 10 vCPU-hours and 6 s of an H100."]}}